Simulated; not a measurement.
{"formula": "Ba2Y2O5", "space_group": "C2/m", "property": "point defect", "of": {"defect": "K on Ba's site"}, "method": {"name": "r²SCAN supercell at one k-point, searched from several starting structures in PBEsol, relaxed in VASP, given its energies by single points in our DFT code, corrected for its size, and set against HSE06's band edges", "program": "VASP 6.6.1 for the supercells' structures, with our DFT code for their energies, our DFT code for the band edges and the permittivity, and pydefect 0.10.1 for the correction", "known_error": "Twenty-four acceptors' levels were 0.26 eV from measured ones on average, and mostly too deep, and localised holes were up to 0.8 eV too deep; formation energies were 0.5 eV off for Schottky and Frenkel pairs, nearly all in halides, and a like calculation of neutral oxygen vacancies was 0.8 eV off. All those tests but the oxygen vacancies' had VASP's energies for the supercells, and not our DFT code's. The cells weren't relaxed again in our DFT code, which would usually change the energies only slightly. A capture's relaxation and emission peak are more sensitive to that."}, "notes": ["Charges from +3 to −1 were calculated, in a supercell of 72 atoms whose images lie 11.1 Å apart. There, at one mean-value k-point, away from Γ, VASP relaxed 15 defect structures with PBEsol, and then, with r²SCAN, the best at each charge that the defect held. A relaxation stops, often at its first step in the second functional, once it is predicted to gain under 4 meV more in the first or 8 meV in the second, and that gain is counted. One that runs out of steps may have up to 50 meV left. The size correction (after Kumagai and Oba) uses a static permittivity of 13.9 to 19.9 by axis.", "This K has no valence electron left to give once the defect's charge is −1, so at +1 the further holes are on the host's atoms. Only the nearest neighbours are listed, so longer bonds may be left out. HSE06 often makes so wide a gap too narrow, by a few tenths of an eV or, in the widest, by over 2 eV, so levels may lie further from one edge or both than is given, and one just inside the true gap may be missed. The edges' error also passes into the formation energies of charged states, and of those with a shallow or localised carrier.", "The remaining notes are on the crystal's structure and ground state.", "The gap in r²SCAN is typically 20 to 30% too narrow, by our tests."], "caution": "Some of these results are doubtful; see the notes after them.", "values": {"host_band_gap_eV": 4.35, "stable_charges": null, "transition_levels": [{"charges": "+1/0", "above_valence_band_eV": null, "below_conduction_band_eV": null}, {"charges": "0/-1", "above_valence_band_eV": null, "below_conduction_band_eV": null}], "formation_energy_with_fermi_level_at_valence_band_top_eV": {"+1": null, "0": 0.85, "-1": 1.76}, "formation_energy_with_fermi_level_in_mid_gap_eV": -0.41, "growth_for_these_energies": {"favours_the_defect": "most", "chemical_potentials_from_elements_at_0_K_eV": {"K": -1.72, "Ba": -4.42}, "in_equilibrium_with": ["the phases into which the crystal would decompose, in its place", "O₂ gas at 1000 K and 1 bar", "solid BaO from the Materials Project", "solid BaY₂O₄ from the Materials Project", "solid KYO₂ from the Materials Project"]}, "unpaired_electrons": {"+1": null, "0": 1, "-1": 0}, "capture_of_a_carrier": {"charge_before": 0, "captures": "electron", "zero_phonon_line_eV": 3.44, "relaxation_energy_eV": 0.91, "mean_phonon_energy_meV": 45, "huang_rhys_factor": 20.5, "classical_barrier_to_nonradiative_capture_eV": 1.74, "emission_peak_if_radiative_eV": 2.53, "emission_width_at_300_K_eV": 0.57}}, "structure": {"cell": {"a": 12.346, "b": 4.299, "c": 7.082, "beta": 123.71}, "sites": [["Ba", "4i", 0.3702, 0, 0.0214], ["Y", "4i", 0.1125, 0, 0.4132], ["O", "2a", 0, 0, 0], ["O", "4i", 0.1133, 0, 0.7265], ["O", "4i", 0.3442, 0, 0.6188]], "relaxed_in": "r²SCAN", "starting_structure": "a calculated one from the Alexandria database"}, "ground_state": {"method": "r²SCAN", "program": "our DFT code", "energy_above_hull_meV_per_atom": 56, "magnetic_order": "none"}, "notes_on_the_results": {"notes": ["Aligned by the mean electrostatic potential, HSE06's valence-band top lies 0.74 eV below r²SCAN's, and its conduction-band bottom 0.34 eV above r²SCAN's, whose gap is 3.28 eV with the supercell's settings. Unless it is said below, a deep level stays put while those edges move, so its depth changes by that edge's shift.", "The formation energies and levels are from single points in our DFT code with r²SCAN, at the same k-point, on the structures that VASP relaxed: the perfect cell's and the defect's at charges of +2, +1 and −1, and also as the trapped hole distorts it. The elements' energies are our DFT code's too, as the chemical potentials are. The structures, the spins, the orbitals that decide which states count and the relaxation that follows a capture are VASP's. So are r²SCAN's own gap and band edges above, and the energy by which the perfect crystal traps a carrier, which therefore compares only roughly with the energies here.", "The level (+1/0) isn't settled, since if the localised hole comes out too deep, it comes out too near the valence band. At the level (0/−1) the hole is localised on a single O (one with 3 Ba, 1 K and 2 Y neighbours). Its energy is taken from the orbital that it empties, in the distorted cell with that orbital filled, since r²SCAN would spread it out, and moves with the valence-band top from r²SCAN to HSE06.", "At a charge of −1, it has 7 O at 2.74 to 3.00 Å and 1 Ba at 3.28 Å, where Ba had 7 O at 2.66 to 2.99 Å and 1 Ba at 3.38 Å. At a charge of +1, it has 7 O at 2.77 to 3.08 Å and 1 Ba at 3.37 Å, where Ba had 7 O at 2.66 to 2.99 Å and 1 Ba at 3.38 Å, and one O atom has moved 0.9 Å off its site, and two O have formed a bond of 1.54 Å. At a charge of 0 the defect has the localised hole. 64% of its orbital is on one O, with 20% in all on two more O nearby. The first O's 2 bonds to Y, of 2.41 to 2.44 Å, lengthen by between 0.07 and 0.12 Å, its 3 bonds to Ba, of 2.68 to 2.72 Å, lengthen by between 0.06 and 0.11 Å, and its bond to K, of 2.81 Å, hardly changes.", "These energies put the crystal 56 meV per atom above its competing phases of other formulas, so it is taken as level with them, which narrows the chemical potentials' range or fixes them.", "At a charge of 0 the defect can capture an electron from the conduction-band bottom, which frees 3.44 eV. The atoms then move, by 2.8 amu^½ Å in mass-weighted distance, and give 0.91 eV to phonons, so the emission peaks at 2.53 eV. Of that relaxation, 0.32 eV is the correction for the cell's size, mostly for the ions' polarisation beyond it. The motion and its forces are only those within the cell. By the forces that set off that motion, the phonons' mean energy is 45 meV, and so the Huang–Rhys factor is 20. That makes the band 0.48 eV wide at half its height in the cold, and 0.57 eV at 300 K. The two states' parabolas cross 1.7 eV up, which is the classical barrier to capture without light. Any error in HSE06's gap passes into these energies. Stiff modes rule the phonons' mean energy, so the Huang–Rhys factor is a lower bound. In our tests in GaN, this method's emission peaks were 0.15 to 0.9 eV too low.", "By this method a hole also traps itself in the perfect crystal, by 0.54 eV, so no more than the rest of its depth binds it to the defect.", "O₂ is taken as no richer than at 1000 K and 1 bar, and all else is at 0 K. With the Fermi level less than 2.58 eV below the conduction-band bottom its energy is below zero, so it would form until it had pushed the Fermi level back. No growth is in equilibrium with so unstable a crystal. Its own atoms' chemical potentials are on average 0.06 eV higher than those that are used, and one element's may be many times that, which would shift the formation energies, but not the levels.", "With two or more holes, this defect may have a lower structure than the search found, since two O atoms can then bond, and not every pair was tried. So the values that this is likeliest to change aren't given, and the others are for the structures that were found.", "The remaining notes are on the crystal's structure and ground state.", "Another structure of this formula, one built by analogy in space group Pbam, lies 5 meV per atom below the crystal."]}, "run_times": {"this_property": ["Our DFT code, r²SCAN single point, 6 runs: from 7 s (9 atoms, 72 k-points) to 2.4 min (72 atoms, 1 k-point, spin-polarised, charged cell) on 4 vCPUs (Intel Xeon), summing to 5.2 min.", "Our DFT code, HSE06 single point with band energies (9 atoms, 36 k-points, bands at 3 k-points): 29 s on 16 vCPUs (AMD EPYC).", "Our DFT code, r²SCAN single point with band energies, 2 runs (9 atoms, 135 k-points): 6 s (bands at 4 k-points) and 21 s (bands at 18 k-points) on 4 vCPUs.", "Our DFT code, r²SCAN DFPT Γ-point phonons, permittivity and Born charges with their ground state (9 atoms, 72 k-points, further k-points of its own for the field's response): 19 s on 16 vCPUs (AMD EPYC).", "pydefect, finite-size charge corrections, 24 runs: 2 to 3 s each on 4 vCPUs, summing to 59 s.", "Its runs, timed or not, include those on the perfect crystal, and any on an element, but not those behind its hull of competing phases."]}}